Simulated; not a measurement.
{"formula": "La3MnAlS7", "space_group": "P6_3", "property": "magnetocrystalline anisotropy and orbital moments", "method": {"name": "r²SCAN with spin–orbit coupling, in the projected form, by second variation, without the spins' canting", "program": "dft", "known_error": "On insulators with first-row d³ or high-spin d⁵ ions in our tests, it missed the measured anisotropy by up to 0.35 meV per magnetic atom. On eight of those in the DFT code, second variation missed by up to 0.13 meV, which was half of that crystal's measured value, and gave the wrong sign for one with a tiny anisotropy. r²SCAN has no unique form for spins that can tilt. On 60 random magnets with small cells, in the DFT code but with older PAW data and coarser k-meshes, the spin–orbit part in its multicollinear form, which we trust less, differed from the projected form's by a median of 21%, and had the other sign for 6."}, "notes": ["The anisotropy is for 0 K, and includes the dipolar energy. We haven't tested the orbital moments against measurements.", "The remaining notes are on the crystal's structure and ground state.", "r²SCAN can choose the wrong magnetic order, or give one to a crystal that really has none."], "caution": "Some of these results are doubtful; see the notes after them.", "structure": {"cell": {"a": 10.261, "c": 6.063}, "sites": [["La", "6c", 0.1379, 0.3749, 0], ["Mn", "2a", 0, 0, 0.2812], ["Al", "2b", "1/3", "2/3", 0.4196], ["S", "2b", "1/3", "2/3", 0.785], ["S", "6c", 0.087, 0.2332, 0.5392], ["S", "6c", 0.1033, 0.5843, 0.2739]], "relaxed_in": "r²SCAN", "starting_structure": "a calculated one from the Materials Project"}, "values": {"anisotropy_constant_MJ_per_m3": -0.078, "anisotropy_energy_meV_per_magnetic_atom": -0.13, "easy_plane_at_right_angles_to": "c", "direction_is_clear_of_the_known_error": false, "orbital_moments_μB": {"spins along c": {"Mn": 0.007}, "spins along a": {"Mn": 0.007}}}, "ground_state": {"method": "r²SCAN", "program": "dft", "energy_above_hull_meV_per_atom": 0, "magnetic_order": "antiferromagnetic"}, "notes_on_the_results": {"notes": ["In the calculated order, spins are opposed in all of the Mn–Mn pairs at 3.03 Å. The real crystal's pattern can be another.", "Spin–orbit coupling is added to the collinear state by second variation. In r²SCAN the spin moments within atomic spheres are Mn ±4.24 μB. Without spin–orbit coupling, and on a rough k-mesh, the gap is about 2.1 eV.", "The spins come out lying in the plane at right angles to c. Along c they cost 0.134 meV per magnetic atom more, so K = −0.078 MJ/m³. In our tests on insulators semilocal functionals have missed by as much as this K, so which direction is easiest is in some doubt.", "In meV per magnetic atom, the energy along a less that along c is made of −0.034 from spin–orbit coupling in second variation and −0.100 from the dipolar fields between the atoms (without a sample's shape). Half the change in each element's spin–orbit energy is La −0.006, Mn −0.022, Al +0.000, S −0.006. That splits what two elements cause together equally between them, and would add up to the first part if second order were exact.", "Orbital moments are means over a site's atoms, projected on orthogonalised (Löwdin) atomic orbitals, in second variation, and positive where parallel to the atom's spin.", "The dipolar part is summed over the spin density of the run without spin–orbit coupling. It leaves out each atom's field on itself, taking an atom to be all the points that lie nearest to it. With touching spheres as the atoms, it would be −0.101 meV per magnetic atom, in place of −0.100.", "In its projected form, r²SCAN sees the spin density only along the direction that is being tested, so a tilt of the spins away from that direction has no exchange field. Symmetry lets the spins cant when they lie along some of these directions. The projected form leaves out the energy of that canting, which can exceed the whole anisotropy, and reverse its sign. Second variation in the multicollinear form, which includes canting but can also give an ion a false anisotropy, above all one of spin ½, would make the whole energy along a less that along c −0.130 meV per magnetic atom, in place of −0.134.", "The finest k-mesh has 192 points, with a smearing of 0.05 eV. The directions are compared by their free energies at that smearing. The PAW data and the cutoff, of 528 eV, are the defaults of the DFT code.", "The remaining notes are on the crystal's structure and ground state.", "Without a U, the gap in r²SCAN of a compound with moments on an open d shell can be several times too narrow."]}, "run_times": {"this_property": ["r²SCAN single point (24 atoms, 24 k-points, spin-polarised): 29 s on 8 vCPUs (Intel Xeon).", "NumPy and SciPy, dipolar sum over the spin density: 22 s on 8 vCPUs (Intel Xeon).", "r²SCAN single point with force-theorem magnetic anisotropy, continued from the converged state, 3 runs (24 atoms, 24 k-points, spin-polarised): from 68 s to 4.0 min (192-point k-mesh for the non-self-consistent bands) on 8 vCPUs (Intel Xeon), summing to 8.5 min.", "Together these used 75 vCPU-minutes."]}}